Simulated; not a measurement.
{"material": "amorphous Hf₈₈Sr₁₂ oxynitride with 21% N", "family": "amorphous high-κ oxides", "design": {"base": "Hf", "second": "Sr", "second_percent": 12, "third": null, "third_percent": 0, "fourth": null, "fourth_percent": 0, "nitrogen": 21}, "nominal_atomic_percent": {"Hf": 32.58, "N": 13.23, "O": 49.76, "Sr": 4.44}, "method": "One cell of this glass, which learned potentials quenched from the melt and DFT then relaxed. One cell's values scatter about the glass's. Springs kept the hot anions from pairing. So fast a quench leaves more disorder than a real glass has, and the composition may really crystallise or unmix. VASP then calculated the cells in r²SCAN+rVV10 at one k-point, without spin. A cell counts as relaxed if no force is over 0.15 eV/Å. A learned potential proposes how the ions follow a strain or a field, and directions in which it slides are pinned. That can leave one cell's modulus a fifth too high. The moduli are Voigt's averages, an upper bound. Neighbours are counted within 1.32 times the cation's usual distance to its three nearest anions, and their means are over the cations. The mean bond length averages each kind of bond's median. The formation energy is from the elements' crystals and molecules, whose runs had their own cutoff and k-meshes, with no correction. The electrons' responses are plain r²SCAN's. The spectrum is of independent electrons on a finer mesh, with the empty bands raised by HSE06's shift. Tauc's line is fitted where α is 30,000 to 200,000 per cm, and no gap is given where it ends well below the cells' lowest transitions. The index is at 633 nm, from ε∞ in a finite field, with that spectrum's dispersion.", "check_against_measurements": {"summary": "Against measurements on dense films and bulk glasses of oxides and oxynitrides, this method's mean error, and its root-mean-square error in a change, were: density 1% low and 5% (45 cases); Young's modulus 18% low and 21% (29 cases); index 1% high and 3% (34 cases); dielectric constant κ 3% low and 37% (76 cases); Tauc gap 13% low and 23% (31 cases, and 1 with no value). Over amorphous materials of all sorts, they were 1% high and 2% for 50 bond lengths, and 1% high and 13% for 53 coordination numbers. No formation energy or thermal conductivity was compared.", "properties": {"density": {"bar": "met", "least_change_taken_as_resolved": "12%"}, "Young's modulus": {"bar": "missed, with an error in a change of 21% (23% among films), against a bar of 11% and 64% for predicting no change", "least_change_taken_as_resolved": "26%"}, "refractive index": {"bar": "missed, with an error in a change of 4.1% among films, against a bar of 3.5% and 19% for predicting no change", "least_change_taken_as_resolved": "7%"}, "dielectric constant κ": {"bar": "missed, with an error in a change of 37% (45% among films), against a bar of 15% and 90% for predicting no change", "least_change_taken_as_resolved": "57%"}, "Tauc gap": {"bar": "missed, with an error in a change of 23%, against a bar of 9% and 39% for predicting no change", "least_change_taken_as_resolved": "26%"}, "mean bond length": {"bar": "missed, with an error in a change of 2.7% among films, against a bar of 2% and 22% for predicting no change", "least_change_taken_as_resolved": "4%"}, "mean coordination number": {"bar": "missed, with an error in a change of 13% (15% among films), against a bar of 10% and 69% for predicting no change", "least_change_taken_as_resolved": "17%"}}}, "atoms_in_the_cell": {"Hf": 34, "N": 14, "O": 52, "Sr": 5}, "density_g_per_cm3": 8.881, "youngs_modulus_gpa": 141.885, "mean_coordination": 6.128, "mean_bond_length_angstrom": 2.191, "formation_energy_ev_per_atom": -3.242, "static_dielectric_constant": 22.77, "refractive_index": 2.193, "tauc_gap_ev": 3.895, "bulk_modulus_gpa": 107.541, "shear_modulus_gpa": 55.419, "electronic_dielectric_constant": 4.602, "hse06_gap_between_levels_at_gamma_ev": 4.017, "failures": [], "structure_from_the_learned_potential": {"cubic_cell_side_angstrom": 11.221, "positions_angstrom": {"Hf": [[6.791, 10.594, 10.441], [10.749, 3.365, 1.438], [7.762, 8.481, 3.973], [10.073, 9.828, 9.827], [7.651, 1.977, 8.371], [8.767, 9.903, 1.415], [0.881, 10.658, 1.579], [8.56, 5.109, 2.737], [7.965, 1.767, 0.568], [1.336, 9.233, 7.778], [2.532, 1.973, 1.218], [5.199, 0.016, 2.016], [10.392, 6.926, 7.919], [2.296, 0.123, 4.652], [5.532, 3.398, 2.503], [10.807, 6.368, 4.648], [4.971, 9.574, 5.044], [2.398, 0.991, 9.157], [4.468, 8.652, 8.458], [3.164, 9.561, 10.982], [2.746, 5.15, 2.106], [7.66, 4.608, 10.591], [4.932, 2.78, 10.44], [2.264, 7.963, 3.295], [4.983, 5.815, 4.531], [5.129, 5.101, 8.248], [2.143, 4.604, 9.794], [2.013, 6.165, 6.744], [7.824, 9.828, 6.873], [10.326, 4.066, 9.086], [0.674, 3.29, 4.459], [10.973, 1.065, 7.032], [10.688, 9.713, 4.982], [7.542, 7.446, 9.435]], "N": [[7.184, 0.034, 1.417], [0.152, 8.33, 9.235], [3.0, 10.165, 8.842], [6.554, 3.78, 8.911], [8.99, 5.704, 9.176], [6.726, 4.705, 3.579], [2.144, 8.95, 1.51], [4.999, 10.131, 0.243], [0.485, 7.668, 6.44], [6.598, 3.402, 0.695], [0.947, 10.694, 6.209], [10.671, 9.669, 0.6], [0.59, 5.389, 8.46], [10.286, 4.37, 3.453]], "O": [[9.675, 5.887, 6.253], [8.884, 0.168, 10.807], [3.124, 4.829, 7.823], [5.283, 9.55, 3.055], [2.116, 0.194, 11.158], [5.416, 4.814, 6.232], [9.009, 8.577, 5.582], [3.983, 4.239, 3.665], [10.609, 2.077, 5.286], [0.564, 10.827, 3.565], [3.21, 6.56, 5.156], [2.964, 9.294, 4.606], [0.234, 8.208, 3.861], [7.021, 10.196, 4.978], [5.696, 9.341, 6.921], [9.134, 2.328, 2.054], [0.953, 4.951, 5.447], [7.051, 2.094, 6.518], [8.271, 8.945, 10.739], [5.83, 1.65, 3.292], [2.915, 7.801, 7.544], [3.904, 6.722, 2.653], [2.123, 5.681, 0.243], [9.562, 2.591, 7.821], [4.477, 1.461, 0.714], [4.159, 1.811, 8.702], [4.218, 0.16, 5.35], [4.239, 4.672, 10.029], [2.541, 2.669, 10.453], [9.401, 11.041, 6.258], [8.848, 8.519, 8.185], [7.727, 11.115, 8.43], [0.441, 1.513, 1.304], [9.222, 10.073, 3.402], [6.069, 7.564, 4.664], [6.272, 9.038, 9.334], [9.247, 4.936, 0.876], [1.454, 3.462, 2.425], [3.846, 3.683, 1.22], [9.028, 6.797, 3.63], [2.918, 0.518, 2.611], [8.897, 2.918, 10.288], [1.202, 6.196, 2.898], [0.225, 3.884, 10.756], [2.2, 2.09, 5.006], [5.936, 6.874, 8.239], [6.515, 1.37, 10.106], [6.84, 6.382, 10.959], [3.898, 7.871, 10.232], [7.708, 8.32, 1.995], [1.189, 2.102, 8.021], [0.053, 11.031, 8.742]], "Sr": [[8.187, 1.096, 4.287], [5.468, 7.763, 1.145], [7.86, 4.414, 6.118], [4.507, 2.37, 6.157], [0.243, 7.221, 0.449]]}}, "structure_relaxed_by_dft": {"cubic_cell_side_angstrom": 11.21, "positions_angstrom": {"Hf": [[6.782, 10.577, 10.447], [10.749, 3.365, 1.422], [7.759, 8.456, 3.961], [10.081, 9.85, 9.815], [7.606, 1.946, 8.369], [8.772, 9.887, 1.41], [0.89, 10.652, 1.605], [8.536, 5.088, 2.69], [7.955, 1.772, 0.558], [1.339, 9.234, 7.779], [2.548, 1.98, 1.237], [5.195, 0.015, 2.051], [10.361, 6.907, 7.893], [2.31, 0.123, 4.663], [5.529, 3.39, 2.489], [10.792, 6.367, 4.612], [4.98, 9.553, 5.057], [2.286, 1.005, 9.187], [4.456, 8.647, 8.453], [3.157, 9.562, 10.973], [2.749, 5.148, 2.086], [7.697, 4.61, 10.54], [4.905, 2.783, 10.431], [2.278, 7.941, 3.316], [4.969, 5.814, 4.518], [5.109, 5.1, 8.231], [2.129, 4.576, 9.759], [1.992, 6.166, 6.739], [7.826, 9.811, 6.86], [10.376, 3.979, 9.011], [0.682, 3.304, 4.436], [10.942, 1.097, 7.01], [10.7, 9.694, 4.999], [7.538, 7.452, 9.419]], "N": [[7.172, 0.012, 1.395], [0.138, 8.33, 9.221], [2.994, 10.169, 8.844], [6.508, 3.75, 8.901], [8.984, 5.654, 9.106], [6.697, 4.725, 3.566], [2.154, 8.951, 1.529], [4.986, 10.136, 0.274], [0.476, 7.691, 6.405], [6.616, 3.419, 0.688], [0.95, 10.72, 6.219], [10.685, 9.665, 0.592], [0.593, 5.404, 8.437], [10.281, 4.363, 3.425]], "O": [[9.679, 5.864, 6.217], [8.902, 0.179, 10.817], [3.105, 4.814, 7.796], [5.295, 9.519, 3.071], [2.117, 0.206, 11.161], [5.4, 4.814, 6.22], [9.005, 8.56, 5.575], [3.967, 4.231, 3.649], [10.594, 2.098, 5.276], [0.568, 10.826, 3.588], [3.191, 6.58, 5.133], [2.962, 9.291, 4.63], [0.244, 8.205, 3.84], [7.023, 10.183, 4.977], [5.712, 9.341, 6.947], [9.116, 2.352, 2.049], [0.962, 4.957, 5.417], [7.01, 2.043, 6.511], [8.296, 8.951, 10.708], [5.876, 1.647, 3.289], [2.914, 7.796, 7.532], [3.912, 6.715, 2.642], [2.104, 5.655, 0.23], [9.474, 2.576, 7.75], [4.494, 1.472, 0.753], [4.067, 1.797, 8.691], [4.243, 0.169, 5.324], [4.211, 4.669, 10.004], [2.556, 2.658, 10.476], [9.416, 11.03, 6.283], [8.828, 8.489, 8.158], [7.741, 11.07, 8.45], [0.454, 1.514, 1.321], [9.217, 10.048, 3.4], [6.065, 7.56, 4.689], [6.226, 8.991, 9.407], [9.298, 4.933, 0.84], [1.468, 3.465, 2.414], [3.872, 3.697, 1.188], [9.003, 6.764, 3.615], [2.919, 0.517, 2.627], [8.892, 2.889, 10.237], [1.211, 6.186, 2.886], [0.235, 3.855, 10.715], [2.183, 2.09, 5.056], [5.948, 6.857, 8.225], [6.485, 1.356, 10.108], [6.904, 6.377, 10.966], [3.887, 7.869, 10.231], [7.711, 8.297, 1.977], [0.99, 2.26, 8.185], [0.135, 11.043, 8.743]], "Sr": [[8.198, 1.102, 4.291], [5.469, 7.746, 1.119], [7.862, 4.394, 6.157], [4.5, 2.381, 6.153], [0.219, 7.181, 0.431]]}}, "run_times": ["melt and quench on the learned potential PET-MAD-S 1.6 (with VASP's single points, to correct its pressure), 6 runs (97 to 105 atoms): 8,205 to 9,566 s each on 4 vCPUs (AMD EPYC).", "r²SCAN+rVV10 relaxation in VASP, 6 runs (97 to 105 atoms): 488 to 1,349 s each on 16 vCPUs (AMD EPYC, Intel Xeon).", "r²SCAN response to a field in VASP, 4 runs (97 to 105 atoms): 1,703 to 2,790 s each on 16 vCPUs (AMD EPYC).", "r²SCAN+rVV10 force constants in VASP, 4 runs (97 to 105 atoms): 564 to 662 s each on 16 vCPUs (AMD EPYC).", "r²SCAN+rVV10 elastic constants in VASP, 6 runs (97 to 105 atoms): 1,114 to 4,476 s each on 16 vCPUs (AMD EPYC).", "HSE06 levels in VASP, 4 runs (97 to 105 atoms): 319 to 508 s each on 16 vCPUs (AMD EPYC).", "r²SCAN optical spectrum in VASP, 4 runs (97 to 105 atoms): 680 to 1,052 s each on 16 vCPUs (AMD EPYC)."]}